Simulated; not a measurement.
{"formula": "PtS", "space_group": "P4_2/mmc", "property": "the paramagnet's gap, local moments and mass enhancement, from its d electrons' repulsion", "method": {"name": "DFT+DMFT, starting from the crystal as relaxed in r²SCAN", "program": "w2dynamics 1.1.5; Quantum ESPRESSO 7.5; TRIQS 4.0.2", "settings": {"double_counting": "fixed", "bands": "pbesol", "kelvin": 600, "anion_u": true}, "run_in": "PBEsol+DMFT at 600 K with a fixed double counting", "by_quantity": ["band gap: PBEsol+DMFT at 600 K with a fixed double counting, paramagnetic"], "in_general": "Dynamical mean-field theory solves open d shells' density–density repulsion by quantum Monte Carlo, without magnetic order, spin–orbit coupling or correlations between atoms. It starts from DFT, with a fixed U lowering anions' p levels. U is from linear response (±0.5 eV), and J 70% of the atom's. Gaps are mostly within 1 eV of measurement (Fe₂O₃'s is nearly doubled), γ within about threefold. Some Mott insulators stay metallic. This calculation starts from PBEsol's bands. In our tests its gaps on r²SCAN's and PBEsol's bands differed by up to about 0.8 eV, either way. On r²SCAN's its γ was lower in 9 of 10 metals, typically by 15%, and so further below measurement in 8. On r²SCAN's bands over a third of the high-spin oxides of Mn, Fe and Co didn't settle, and so got no values. On PBEsol's, the fluoride MnF₂'s gap is 2 to 4 eV too narrow. Quantum ESPRESSO gives the bands and U. TRIQS gives the orbitals and lattice sums, and w2dynamics the Monte Carlo, which TRIQS repeats. Our own scripts run the loop, fit the self-energy, and derive gaps, masses and γ.", "caveats": ["A broad band may give none, though it holds many states. The gap is found from a self-energy that is continued from imaginary frequencies, so gaps that differ by under about 0.4 eV may differ only by noise.", "Hund's coupling, the double counting and the use of a U on anions were chosen here to suit measured gaps, masses and heat capacities, perhaps including this crystal's."]}, "structure": {"cell": {"a": 3.495, "c": 6.112}, "sites": [["Pt", "2c", 0, 0.5, 0], ["S", "2e", 0, 0, 0.25]], "relaxed_in": "r²SCAN", "starting_structure": "a measured one from the Crystallography Open Database"}, "values": {"paramagnet's_state_by_DMFT_(insulator_semimetal_bad_metal_damped_metal_or_Fermi_liquid)": "insulator", "paramagnet's_gap_by_DMFT_in_eV": 0.7, "magnetic_ions'_share_of_the_states_at_the_poorer_edge_of_the_gap_by_DMFT_taken_as_0_if_there_is_no_gap_or_a_wide_band_sets_it_in_%": 0, "mass_enhancement_by_DMFT": null, "electronic_heat_capacity_coefficient_γ_by_DMFT_per_formula_unit_in_mJ/(mol_K²)": null, "paramagnet's_largest_lasting_local_moment_along_one_axis_by_DMFT_in_μB": 0.0, "largest_instantaneous_local_moment_along_one_axis_by_DMFT_in_μB": 0.9}, "notes_on_the_results": {"notes": ["DFT+DMFT of the paramagnet at 600 K, by w2dynamics and TRIQS on Quantum ESPRESSO's PBEsol bands without spin. The p levels are lowered by a fixed U, from linear response in other compounds: 3 eV on S. The d shells have U from linear response and J at 70% of the free atom's: 4.8 and 0.64 eV for Pt. Spin–orbit coupling is left out, though in Pt it can decide the state. The double counting is fixed at the bands' own d counts, which holds the shells near those, in place of the density's feedback.", "The paramagnet is an insulator, with a gap of 0.7 eV, where the bands have a gap of 0.5 eV. In their nearest 0.5 eV, the main bodies of states are 74% Pt d on the filled side and 59% Pt d on the empty one. They begin 0.4 eV further apart than the gap's edges, so the few states that set it may be of another kind.", "Pt's d shell holds 8.91 electrons with its share of the bonds (8.85 in the bands), and that number fluctuates by ±0.73. Electrons in each orbital, lowest level first (x and y lie about along the site's four shortest bonds): dxy 1.96; mixed 1.93; mixed 1.96; dz² 1.91; dx²−y² 1.15.", "Pt's moment is 0.90 μB at any instant, as a root mean square along one axis, and 0.03 μB of that lasts rather than being screened. Its d states peak at about −6.0 and −2.8 eV from the middle of the gap. Peaks that lie over 1 eV away are rough, and may merge. A broad band may give none, though it holds many states. The gap is found from a self-energy that is continued from imaginary frequencies, so gaps that differ by under about 0.4 eV may differ only by noise."], "on_the_method": {"caveats": ["In their nearest 0.5 eV, the main bodies of states are 74% Pt d on the filled side and 59% Pt d on the empty one. They begin 0.4 eV further apart than the gap's edges, so the few states that set it may be of another kind."]}}, "run_times": {"this_calculation": ["Quantum ESPRESSO, DFPT@PBEsol linear-response Hubbard U with its ground state (4 atoms, 1 perturbed atom, coarse k- and q-meshes): 30 s on 16 vCPUs (Intel Xeon)."]}}